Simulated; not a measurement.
{"formula": "YZnNpO6", "space_group": "P-31c", "property": "Bader charges", "method": {"name": "r²SCAN, with Bader's analysis of the density", "program": "our DFT code", "known_error": "In our tests on over 100 crystals, our DFT code's and VASP's mean charges of an element differed by 0.01 e in the median, and by about 0.3 e at most, in perchlorates, where our DFT code's match a calculation with all the electrons."}, "notes": ["A Bader charge is not an oxidation state: in a salt it's usually smaller, and in an alloy it also counts how the atoms share the space.", "Our own script averages the atoms' charges, and gives any maximum of the density on a bond between two like atoms of a non-metal or metalloid to those atoms.", "The values leave out spin–orbit coupling.", "The remaining notes are on the crystal's structure and ground state.", "Where empty 5f levels set the gap, that in r²SCAN can be far narrower than a hybrid functional's, and we haven't tested it against measurement.", "With spin–orbit coupling a gap in r²SCAN is usually too narrow, so it needn't be nearer the real one than the gap without."], "structure": {"cell": {"a": 5.301, "c": 9.853}, "sites": [["Y", "2b", 0, 0, 0], ["Zn", "2c", "1/3", "2/3", 0.25], ["Np", "2d", "2/3", "1/3", 0.25], ["O", "12i", 0.0128, 0.355, 0.6365]], "relaxed_in": "r²SCAN", "starting_structure": "a calculated one from the Alexandria database"}, "values": {"mean_charges_e": {"Y": 2.33, "Zn": 1.4, "Np": 2.93, "O": -1.11}, "mean_basin_volumes_Å3": {"Y": 12.9, "Zn": 8.7, "Np": 13.0, "O": 14.2}}, "ground_state": {"method": "r²SCAN", "program": "our DFT code", "energy_above_hull_meV_per_atom": 68, "magnetic_order": "none"}, "run_times": {"this_property": ["Our DFT code, r²SCAN single point with Bader charges (18 atoms, 196 k-points): 35 s on 4 vCPUs (Intel Xeon)."]}}